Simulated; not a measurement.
{"formula": "UNpFeIr", "space_group": "F-43m", "property": "plasma frequency and Fermi velocity", "method": {"name": "r²SCAN", "program": "The DFT code and BoltzTraP2 26.3.1", "known_error": "In our tests on 28 metals, its plasma frequencies missed the measured ones by 13% in the median and were mostly too high, most of all in the magnets Fe and FeSn, at 1.7 and 2.6 times the measured."}, "notes": ["BoltzTraP2 interpolated the bands from 256 irreducible k-points. The sums over the Fermi surface are at 300 K, without spin–orbit coupling. The plasma frequency is Drude's, unscreened. All electrons are taken to have one mean free path λ, which isn't calculated. Correlations that make electrons heavier are left out.", "In reality an actinide's 5f bands are much changed by spin–orbit coupling and by correlation, which are left out, so these figures are only a rough guide wherever those bands reach the Fermi level.", "These are the figures of the magnetic order that is given, and can change much with that order.", "The remaining notes are on the crystal's structure and ground state.", "r²SCAN puts the magnetic metals Cr, Fe and Co too low in energy beside many of their compounds, so one that has been made can seem unstable, most of all where that element is among its competing phases.", "A partly filled 5f shell has several states in r²SCAN, and a calculation can end in one that is up to 0.1 eV per atom above the lowest, with another gap and another ranking of the magnetic orders. In our tests, r²SCAN's volumes for metals with moments on uranium, plutonium or americium ran from 6% too small to 15% too large.", "The ground state's moments on uranium and neptunium are the spins alone, without the orbital moments that spin–orbit coupling brings. The real moments on uranium and neptunium, and their order, may be quite different, and in many such metals they vanish.", "DFT can miss strong correlation in the 5f bands of uranium and neptunium, so the real states at the Fermi level may be quite different.", "r²SCAN can give a metal moments that are too large, or that the real one lacks, and can choose the wrong order."], "values": {"plasma_frequency_eV": 1.74, "rms_fermi_velocity_1e5_m_per_s": 1.97, "resistivity_times_mean_free_path_1e-16_ohm_m2": 34.4, "spin_polarisation_of_current_percent": 86}, "structure": {"cell": {"a": 6.468}, "sites": [["U", "4a", 0, 0, 0], ["Np", "4c", 0.25, 0.25, 0.25], ["Fe", "4b", 0.5, 0.5, 0.5], ["Ir", "4d", 0.75, 0.75, 0.75]], "relaxed_in": "r²SCAN", "starting_structure": "a calculated one from the Alexandria database"}, "ground_state": {"method": "r²SCAN", "program": "dft", "energy_above_hull_meV_per_atom": 10, "magnetic_order": "ferrimagnetic"}, "notes_on_the_results": {"notes": ["The mean plasma frequency is 1.68 eV for the majority spin and 0.46 eV for the minority spin, which add in squares. In these sums the two spins have 0.46 and 0.04 states per eV and atom, with root-mean-square velocities of 1.98 and 1.83 × 10⁵ m/s. With one relaxation time, the current's spin polarisation is 86%, in favour of the majority spin.", "The remaining notes are on the crystal's structure and ground state.", "Spin–orbit coupling takes the ground state's density of states at the Fermi level from 0.49 to 0.60 per eV per atom."]}, "run_times": {"this_property": ["r²SCAN single point with band energies, 3 runs (4 atoms, 15×15×15 k-mesh, spin-polarised): from 1.7 min (bands at 256 k-points) to 1.9 min (bands at 104 k-points) on 4 vCPUs (Intel Xeon), summing to 5.3 min.", "r²SCAN single point with band energies, 2 runs (4 atoms, 15×15×15 k-mesh, bands at 320 k-points, spin-polarised): 29 to 34 s each on 16 vCPUs.", "BoltzTraP2, band interpolation and Boltzmann transport, 3 runs (4 atoms, 11 bands): from 9 s (47 irreducible k-points) to 11 s (256 irreducible k-points) on 4 vCPUs (AMD EPYC), summing to 30 s.", "Together these used 40 vCPU-minutes."]}}